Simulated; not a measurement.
{"formula": "CaO", "space_group": "P6_3/mmc", "property": "lattice thermal conductivity", "of": {"temperature_K": 300}, "method": {"name": "the phonons' Boltzmann equation with three-phonon, four-phonon and isotope scattering, and wave-like tunnelling between branches, on forces from r²SCAN", "program": "The DFT code, phono3py 4.13 and FourPhonon 1.3, with our own scripts for the force constants", "known_error": "In our test of r²SCAN near 300 K on 44 crystals that are bonded in three dimensions, it lay typically 13% above single crystals' measured values and 50% above polycrystals', and one in ten was off by a factor of 2."}, "notes": ["The conductivity is a mean over directions, for the perfect lattice as it is at 0 K, whether or not that survives to this temperature.", "The force constants were fitted to the forces in 84 randomly displaced supercells, with Born charges found by perturbation theory with r²SCAN.", "The strongest bonds set the cubic forces' share, which says little of a loosely held atom.", "The carriers' medians are weighted by the heat that each mode carries, and that of the free path needn't be the product of the other two. These medians follow whichever modes still carry the heat, so more scattering can raise them.", "Branches are counted from the lowest at each wavevector.", "The phonons' mesh has 3,757 wavevectors, and a listed mode's share of the heat is that of all its equivalent wavevectors together. The modes nearest Γ also stand for the longer waves that the mesh misses, so their shares, and those of the lowest frequencies, depend on the mesh.", "The grains' walls are taken to scatter every phonon. The values by axis within one grain include tunnelling.", "Wavevectors q are in the reciprocal axes of the conventional cell.", "The remaining notes are on the crystal's structure and ground state.", "The gap in r²SCAN is typically 20 to 30% too narrow, by our tests."], "values": {"conductivity_W_per_m_K": 43, "conductivity_by_axis_W_per_m_K": {"a": 32, "b": 32, "c": 64}, "isotopically_pure_conductivity_W_per_m_K": 44, "conductivity_in_100_nm_grains_W_per_m_K": 22, "conductivity_by_axis_within_one_100_nm_grain_W_per_m_K": {"a": 16, "b": 16, "c": 35}, "frequency_below_which_heat_is_carried_in_100_nm_grains_cm-1": {"50%": 148, "90%": 264}, "percent_of_heat_by_the_lowest_three_branches_in_100_nm_grains": 72, "lattice_thermal_diffusivity_mm2_per_s": 20, "isochoric_heat_capacity_MJ_per_m3_K": 2.1, "heat_carriers": {"median_free_path_nm": 76, "median_speed_km_per_s": 4.3, "median_lifetime_ps": 17, "percent_of_heat_capacity_that_carries_half_the_heat": 3.6}, "frequency_below_which_heat_is_carried_cm-1": {"50%": 104, "90%": 242}, "percent_of_heat_by_frequency_cm-1": {"0 to 50": 20, "50 to 100": 28, "100 to 150": 21, "150 to 200": 10, "200 to 250": 12, "250 to 300": 6, "over 300": 2}, "percent_of_heat_by_branch": {"1": 42, "2": 22, "3": 19, "4": 7, "5": 7, "6": 1, "7 to 12": 2}, "modes_that_carry_the_most_heat": [{"branch": 2, "at": "q = (1/17, 0, 0)", "equivalent_wavevectors": 6, "frequency_cm-1": 27, "speed_km_per_s": 4.7, "lifetime_ps": 730, "percent_of_heat": 7.0}, {"branch": 1, "at": "q = (1/17, 0, 1/13)", "equivalent_wavevectors": 12, "frequency_cm-1": 29, "speed_km_per_s": 4.4, "lifetime_ps": 140, "percent_of_heat": 1.9}, {"branch": 3, "at": "q = (1/17, 0, 1/13)", "equivalent_wavevectors": 12, "frequency_cm-1": 61, "speed_km_per_s": 7.9, "lifetime_ps": 41, "percent_of_heat": 1.8}, {"branch": 3, "at": "q = (1/17, 0, 0)", "equivalent_wavevectors": 6, "frequency_cm-1": 38, "speed_km_per_s": 6.6, "lifetime_ps": 99, "percent_of_heat": 1.8}, {"branch": 2, "at": "q = (1/17, 1/17, 0)", "equivalent_wavevectors": 6, "frequency_cm-1": 47, "speed_km_per_s": 4.7, "lifetime_ps": 250, "percent_of_heat": 1.8}, {"branch": 2, "at": "q = (0, 0, 1/13)", "equivalent_wavevectors": 2, "frequency_cm-1": 26, "speed_km_per_s": 4.7, "lifetime_ps": 470, "percent_of_heat": 1.6}, {"branch": 1, "at": "q = (0, 0, 1/13)", "equivalent_wavevectors": 2, "frequency_cm-1": 26, "speed_km_per_s": 4.7, "lifetime_ps": 470, "percent_of_heat": 1.6}, {"branch": 1, "at": "q = (1/17, 0, 2/13)", "equivalent_wavevectors": 12, "frequency_cm-1": 53, "speed_km_per_s": 4.5, "lifetime_ps": 110, "percent_of_heat": 1.3}], "heat_capacity_weighted_anharmonic_linewidth_percent_of_frequency": 1.1, "cubic_forces_at_classical_thermal_displacements_percent_of_harmonic": 16, "four_phonon_percent_of_heat_carrying_phonons_scattering": 6, "tunnelling_percent_of_conductivity": 0}, "measured": ["Measured on CaO (Fm-3m): thermal conductivity 30 W/(m K) (300 K).", "Measured on CaO (Fm-3m): thermal conductivity 13.9 W/(m K) (ceramic, pore-free).", "Measured on CaO (Fm-3m): thermal conductivity 27 W/(m K) (300 K).", "Measured on CaO (Fm-3m): thermal conductivity 14 W/(m K) (ceramic, pore-free)."], "structure": {"cell": {"a": 3.981, "c": 4.77}, "sites": [["Ca", "2c", "1/3", "2/3", 0.25], ["O", "2d", "1/3", "2/3", 0.75]], "relaxed_in": "r²SCAN", "starting_structure": "a calculated one from the Alexandria database"}, "ground_state": {"method": "r²SCAN", "program": "dft", "energy_above_hull_meV_per_atom": 101, "magnetic_order": "none"}, "notes_on_the_results": {"notes": ["The conductivity would be 7% higher without four-phonon scattering, and 6% lower in the relaxation-time approximation.", "Our own correction for the longest sound waves, which phono3py's mesh samples poorly, gives 7% of the conductivity.", "By the fitted force constants, the lowest optical mode at Γ is 204 cm⁻¹, moving the atoms mostly perpendicular to c, with 80% of its kinetic energy on Ca and 20% on O; and the lowest mode of the waves that double the cell, at M, is 71 cm⁻¹, moving the atoms mostly perpendicular to c, with 70% of its kinetic energy on Ca and 30% on O. A mode can be low because its atoms are heavy, so these shares needn't show which atom is held most loosely.", "A separate calculation of its harmonic spectrum, by frozen waves, found no imaginary mode at its own wavevectors.", "The remaining notes are on the crystal's structure and ground state.", "The crystal lies 101 meV per atom above another structure of this formula, a measured one (COD 9006712) in space group Fm-3m."]}, "run_times": {"this_property": ["Drawing of randomly displaced supercells: 1 s on 4 vCPUs (Intel Xeon).", "r²SCAN single point, 88 runs: from 6 s (16 atoms, 2×2×2 k-mesh) to 28 s (32 atoms, 12 k-points) on 4 vCPUs (Intel Xeon), summing to 19 min.", "r²SCAN DFPT permittivity and Born charges with their ground state (4 atoms, 180 k-points, further k-points of its own for the field's response): 9 s on 4 vCPUs (Intel Xeon).", "phono3py and FourPhonon, phonon Boltzmann transport with three-phonon scattering and randomly sampled four-phonon processes, after a fit of force constants to given forces (4 atoms, 3,757 three-phonon q-points): 3.1 min on 16 vCPUs (AMD EPYC).", "Together these used 2.1 vCPU-hours."]}}